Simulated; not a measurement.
{"formula": "TlBa2RuO6", "space_group": "C2/m", "property": "relaxed structure and formation energy", "method": {"name": "r²SCAN", "program": "dft", "known_error": "On oxides and halides in our tests, it missed measured formation enthalpies by 0.07 eV per atom and volumes by 1% on average. Its competing phases and elements may have used any of our builds. Put on one zero, their energies agreed within 0.13 meV per atom in nine of ten, but about one magnetic run in fifty ended in another state."}, "notes": ["A learned potential took the relaxation's first steps, and DFT finished it. No distortion of lower symmetry was looked for, except any that an order of spins or orbitals brings, so the crystal may be unstable against one.", "The values with spin–orbit coupling rest on a further run, with no atom moved and the spins started along c. All the others leave it out.", "The hull is built from a list of measured and predicted phases of these elements, in the same method. Most of those were relaxed by a learned potential and then loosely by DFT, which in a few left the potential's cell as it was.", "In our tests the cohesive energies of 22 transition metals missed by 0.4 eV per atom on average, and a compound carries its elements' errors in proportion.", "Without spin–orbit coupling, which lowers free atoms of Tl, Pb, Bi and Po, the cohesive energy is too high.", "A label such as O1 counts that element's sites, in the structure's order.", "Our list of phases has no other structure of this formula, so none was compared.", "Its gap is called direct or indirect in the zone of the magnetic cell, which is twice as large as the crystal's primitive cell and folds its bands.", "The magnetic orders were compared without spin–orbit coupling, which is strong on Ru, and can change which is lowest.", "r²SCAN can choose the wrong magnetic order, or give one to a crystal that really has none."], "caution": "Some of these results are doubtful; see the notes after them.", "values": {"formation_energy_eV_per_atom": -1.917, "energy_above_hull_meV_per_atom": 0, "cohesive_energy_eV_per_atom": 4.87, "band_gap_eV": 0.59, "gap_is_direct": false, "least_direct_gap_eV": 0.72, "density_g_per_cm3": 7.74, "volume_Å3_per_atom": 14.51, "magnetic_order": "antiferromagnetic", "kind_of_order_is_decided_in_this_method": true, "net_moment_μB_per_formula_unit": 0.0, "formation_energy_with_spin_orbit_eV_per_atom": -1.907, "band_gap_with_spin_orbit_eV": 0.59, "dimensions_of_bonding": 3, "is_polar": false, "nearest_neighbours_Å": {"Ru–O": 1.96, "Tl–O": 2.23, "Ba–O": 2.71}, "neighbours": {"Tl": "6 O (2 at 2.23 and 4 at 2.24 Å) [TlO₆ octahedron]", "Ba": "12 O at 2.71 to 3.24 Å [BaO₁₂ cuboctahedron]", "Ru": "6 O at 1.96 Å [RuO₆ octahedron]", "O1": "1 Ru at 1.96 Å, 1 Tl at 2.23 Å (Ru–O–Tl 165°) and 4 Ba (1 at 2.71, 2 at 2.96 and 1 at 3.24 Å)", "O2": "1 Ru at 1.96 Å, 1 Tl at 2.24 Å (Ru–O–Tl 169°) and 4 Ba at 2.80 to 3.12 Å"}, "shortest_distances_of_other_pairs_Å": {"Ba–Ru": 3.6, "Tl–Ba": 3.6}, "lowest_mixture_of_other_formulas": [{"formula": "Tl2BaO4", "space_group": "Pnma", "share_of_atoms": 0.35, "formation_energy_eV_per_atom": -1.443, "structure_is_from": "the Materials Project"}, {"formula": "Ba5Ru3O12", "space_group": "Pnma", "share_of_atoms": 0.333, "formation_energy_eV_per_atom": -2.221, "structure_is_by_analogy": true}, {"formula": "Ba4Ru3O12", "space_group": "R-3m", "share_of_atoms": 0.317, "formation_energy_eV_per_atom": -2.063, "structure_is_from": "our own calculations"}], "energy_above_that_mixture_meV_per_atom": -18}, "structure": {"cell": {"a": 10.191, "b": 5.885, "c": 5.944, "beta": 125.48}, "sites": [["Tl", "2a", 0, 0, 0], ["Ba", "4i", 0.2494, 0, 0.7481], ["Ru", "2d", 0, 0.5, 0.5], ["O", "4i", 0.2663, 0, 0.2196], ["O", "8j", 0.0245, 0.2654, 0.2925]], "relaxed_in": "r²SCAN", "before_relaxation": {"source": "a calculated one, made by putting other elements into a structure from the Materials Project or the Crystallography Open Database and relaxing it with the learned potential PET-OMat", "space_group": "C2/m", "cell": {"a": 10.295, "b": 5.942, "c": 6.038, "beta": 125.45}, "sites": [["Tl", "2a", 0, 0, 0], ["Ba", "4i", 0.2485, 0, 0.746], ["Ru", "2d", 0, 0.5, 0.5], ["O", "4i", 0.2669, 0, 0.2113], ["O", "8j", 0.0298, 0.2659, 0.3]]}}, "notes_on_the_results": {"notes": ["Through its 6 O, Tl shares faces with 8 Ba, and corners with 6 Ru. Through its 12 O, Ba shares faces with 4 Tl, 6 Ba and 4 Ru, and corners with 12 Ba. Through its 6 O, Ru shares faces with 8 Ba, and corners with 6 Tl.", "The formation energy is relative to hcp Tl, bcc Ba, hcp Ru and O₂ molecules.", "The relaxed crystal is itself among the listed phases, one from our own calculations.", "Without a U, the gap in r²SCAN of a compound with moments on an open d shell can be several times too narrow."]}, "run_times": {"relaxation_and_ground_state": ["r²SCAN single point, 8 runs: from 7 s (10 atoms, 4×4×4 k-mesh, spin-polarised) to 18 s (10 atoms, 100 k-points, spin-polarised, light settings) on 4 vCPUs, summing to 98 s.", "r²SCAN single point, 7 runs (spin-polarised): from 6 s (20 atoms, 48 k-points, light settings) to 45 s (20 atoms, 150 k-points) on 16 vCPUs, summing to 2.0 min.", "r²SCAN relaxation (10 atoms, 5×5×5 k-mesh, spin-polarised, 6 steps): 43 s on 16 vCPUs (Intel Xeon).", "r²SCAN single point with band energies, 4 runs (20 atoms, spin-polarised): from 6 s (36 k-points, bands at 11 k-points) to 77 s (150 k-points, bands at 243 k-points) on 16 vCPUs, summing to 2.2 min.", "r²SCAN+SOC single point with band energies (20 atoms, 36 k-points, bands at 11 k-points): 71 s on 16 vCPUs (Intel Xeon).", "Together these used 1.7 vCPU-hours."]}}